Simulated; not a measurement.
{"formula": "Ti6TaSn", "space_group": "Amm2", "property": "magnetic ground state among collinear orders", "method": {"name": "r²SCAN", "program": "dft", "known_error": "On metals with no moment on V to Ni or in an f shell in our tests, it told rightly whether a magnet has a net moment or is an antiferromagnet in 4 of 7, gave moments to 7 of 18 that have no magnetic order, and made weak magnets' moments several times too large. Its competing phases and elements may have used any of our builds. Put on one zero, their energies agreed within 0.13 meV per atom in nine of ten, but about one magnetic run in fifty ended in another state."}, "notes": ["The moments are spins alone, and a site's is that within a sphere whose radius is about 0.4 of its atom's shortest bond.", "A label such as Ti1 counts that element's sites, in the structure's order.", "The values with spin–orbit coupling rest on a further run, with no atom moved and the spins started along c. All the others leave it out."], "caution": "Some of these results are doubtful; see the notes after them.", "structure": {"cell": {"a": 4.719, "b": 6.017, "c": 10.008}, "sites": [["Ti", "2a", 0, 0, 0], ["Ti", "2b", 0.5, 0, 0.3136], ["Ti", "4d", 0, 0.2458, 0.2467], ["Ti", "4e", 0.5, 0.2467, 0.5614], ["Ta", "2a", 0, 0, 0.4904], ["Sn", "2b", 0.5, 0, 0.8154]], "relaxed_in": "r²SCAN", "starting_structure": "a calculated one from the Alexandria database"}, "values": {"magnetic_order": "antiferromagnetic", "kind_of_order_is_decided_in_this_method": false, "net_moment_μB_per_formula_unit": 0.0, "site_moments_μB": {"Ti1": [0.37, -0.37], "Ti2": [0.09, -0.09], "Ti3": [0.28, -0.28, 0.16, -0.16], "Ti4": [0.16, -0.16]}, "with_spin_orbit": {"sizes_of_spin_moments_μB": {"Ti": {"from": 0.11, "to": 0.36}}}, "without_it_on_the_same_k_points": {"sizes_of_spin_moments_μB": {"Ti": {"from": 0.11, "to": 0.36}}}, "list_of_orders": [{"order": "the ground state's order (spins opposed in half of the Ti1–Ti4 pairs at 2.88 Å and half of the Ti1–Ti1 pairs at 5.84 Å)", "energy_meV_per_magnetic_atom": -1.8}, {"order": "spins opposed in all of the Ti1–Ti4 pairs at 2.88 Å and none of the Ti1–Ti1 pairs at 5.84 Å (0.2 μB on only 1/3 of the Ti)", "energy_meV_per_magnetic_atom": 0}, {"order": "spins opposed in all of the Ti1–Ti1 pairs at 5.84 Å (0.3 μB on only 1/6 of the Ti)", "energy_meV_per_magnetic_atom": 1.0}]}, "ground_state": {"method": "r²SCAN", "program": "dft", "energy_above_hull_meV_per_atom": 104}, "notes_on_the_results": {"notes": ["By their coarse meshes of k-points, the list's energies can be several meV off.", "The magnetic order is undecided, since the lowest states are too close to rank with confidence. The values are for one of them. Spins are parallel out to 2.88 Å, and opposed in all of the Ti1–Ti3 pairs at 2.96 Å. That leaves out the Ti atoms with smaller moments. The spins form (011) layers 2.6 Å apart, two up and two down. DFT often gives a metal weak moments that the real one lacks, so this one's may not be real.", "This is the lowest state found from ten collinear starts. The list's distances and energies, per magnetic atom, are from rougher runs with fewer k-points, on the structure relaxed from parallel spins. With the full k-points, and relaxed only where that promised a gain, this state lies 1.9 meV per magnetic atom below the state whose large Ti spins are parallel. Relaxing this order promised next to no gain, so its structure is the one to which the parallel start relaxed. The list leaves out the state without moments, which lies at +1.9. The atoms that count as magnetic here are 1/3 of the Ti."]}}